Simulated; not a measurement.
{"material": "amorphous C₈₀H₁₅B₅ at 1.950 g/cm³", "nominal_atomic_percent": {"B": 5.0, "C": 80.0, "H": 15.0}, "how_its_cells_were_made": "Learned potentials (NEPs) cooled 6 melts of about 110 atoms (starting temperature 4000 K) at 35 to 140 K/ps, at the stated density. Of several coolings of each, the amorphous one of lowest energy was annealed by the learned potential PET-MAD. The amorphous ones were 6 from NEP89. VASP, in r²SCAN+rVV10 without spin, then relaxed each glass's atoms at 0 K. Springs hindered gas molecules from forming while it was hot. The density is an input. So fast a quench leaves far more dangling bonds than a real film has, and the composition may really crystallise or unmix.", "cells": 6, "density": {"method": "It's an input.", "g_per_cm3": 1.95}, "pressure": {"method": "The static pressure at that density, in r²SCAN+rVV10 by our DFT code.", "known_error": "It was within 1.5 GPa of VASP's in 19 films. It depends on the quench, and isn't a prediction of a deposited film's stress.", "gpa": 0.7}, "thermal_conductivity": {"method": "Calculated by the harmonic theory of Allen and Feldman, in r²SCAN+rVV10 without spin, by our plane-wave PAW DFT code. That relaxed each cell's atoms again at its volume, to 0.003 eV/Å, and found its force constants by perturbation theory, at 500 eV and the k-point (¼, ¼, ¼). They were interpolated to 4×4×4 wavevectors. The long-ranged forces of the Born charges are left out in every cell, where the filled and empty levels at that k-point, which may be a defect's, lie within 0.5 eV, and the levels there are smeared by 0.05 eV. A mode's diffusivity sums its couplings to the others by the heat flux, and we gave that sum's delta function a Gaussian's standard deviation of 2.6 to 2.7 meV, which is four spacings of the lower half of the modes. The modes have Bose–Einstein statistics, and the structure is frozen at every temperature. Anharmonicity, the long free paths of sound waves, any electrons' heat and a film's interfaces are left out.", "known_error": "It failed its check, and can read far too low. For 17 films of silicon nitride, silicon and carbon at room temperature, it gave a median 0.7 of the measured value, and 0.4 to 1.0 for eight in ten. It told them apart no better than one constant does. Hydrogenated silicon came out at a third of the measured value, and a bulk diamond-like carbon at under a tenth. Three carbon films read 0.8 to 1.5 at room temperature, and 0.4 to 0.9 at 100 K.", "numerical_tests": "In tests on ten networks' cells, more k-points moved the value at 300 K by 1% or less, and the Born charges' forces by up to 3%. Twice the atoms raised silicon's by 11%. VASP's force constants, with our own sum, agreed within about 1% in one cell.", "cautions": ["Some of these results are doubtful; see the notes after them."], "at_300_k_w_per_m_k": 1.41, "its_standard_error_over_the_cells": 0.06, "by_cell_at_300_k_w_per_m_k": {"1": 1.3, "2": 1.39, "3": 1.7, "4": 1.3, "5": 1.36, "6": 1.41}, "thermal_diffusivity_at_300_k_mm2_per_s": 0.844, "by_temperature_w_per_m_k": {"100 K": 0.399, "150 K": 0.688, "200 K": 0.963, "250 K": 1.21, "300 K": 1.41, "400 K": 1.72, "500 K": 1.93, "600 K": 2.07}, "notes_on_the_results": {"cautions": ["In cells 1, 2, 3 and 6, halving or doubling the Gaussian changes the value at 100 K by 10 to 19%."]}}, "minimum_thermal_conductivity": {"method": "Cahill and Pohl's formula, for comparison, with the speeds of sound from Voigt's averages of VASP's r²SCAN+rVV10 elastic constants. For those a learned potential proposed how the ions follow a strain.", "known_error": "For 17 films, the value at 300 K was a median 0.75 of the measured one, and 0.55 to 1.5 for eight in ten. It told them apart no better than one constant does.", "longitudinal_and_transverse_speeds_km_per_s": [10.8, 6.23], "at_300_k_w_per_m_k": 1.8, "at_high_temperature_w_per_m_k": 3.0}, "thermodynamics": {"method": "Our harmonic sums over the same r²SCAN+rVV10 modes of our DFT code, at constant volume.", "known_error": "They weren't checked against measurements. They leave out anharmonicity, expansion, the glass transition and the configurational entropy.", "heat_capacity_j_per_g_k": {"100 K": 0.173, "150 K": 0.333, "200 K": 0.509, "250 K": 0.687, "300 K": 0.859, "400 K": 1.17, "500 K": 1.41, "600 K": 1.6}, "vibrational_entropy_at_300_k_j_per_k_and_mole_of_atoms": 5.98, "zero_point_energy_mev_per_atom": 182.0}, "vibrations": {"method": "Our sums over the same harmonic r²SCAN+rVV10 modes and Allen–Feldman diffusivities of our DFT code, with the cells pooled. A participation ratio is 1 where all atoms share a mode's energy equally.", "known_error": "They weren't checked against measurements. In four cells of various glasses, VASP's wavenumbers agreed within about 5 cm⁻¹ (root mean square). So small a cell describes the lowest band poorly, and overstates a localised mode's participation ratio.", "columns": ["per cent of the modes", "their mean diffusivity in mm²/s", "per cent of the conductivity at 300 K", "their mean participation ratio at Γ"], "by_wavenumber_per_cm": {"0 to 200": [4.9, 1.338, 21.0, 0.37], "200 to 400": [11.1, 1.008, 31.4, 0.42], "400 to 600": [13.6, 0.839, 24.1, 0.46], "600 to 800": [15.7, 0.676, 15.1, 0.45], "800 to 1000": [11.9, 0.544, 5.7, 0.32], "1000 to 1200": [11.7, 0.336, 2.0, 0.29], "1200 to 1400": [13.8, 0.16, 0.6, 0.23], "1400 to 1600": [10.0, 0.093, 0.1, 0.15], "1600 to 1800": [1.9, 0.019, 0.0, 0.05], "1800 to 2000": [0.1, 0.0, 0.0, 0.02], "2000 to 2200": [0.3, 0.0, 0.0, 0.02], "2600 to 2800": [0.2, 0.0, 0.0, 0.01], "2800 to 3000": [1.1, 0.001, 0.0, 0.01], "3000 to 3200": [3.1, 0.001, 0.0, 0.01], "3200 to 3400": [0.7, 0.001, 0.0, 0.01]}}, "run_times": ["r²SCAN+rVV10 relaxation, perturbation theory and Allen–Feldman sums in our DFT code, 6 runs (110 to 111 atoms): 396 to 504 s each on 16 vCPUs (AMD EPYC)."]}